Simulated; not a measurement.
{"formula": "Ca2RhO3", "space_group": "Immm", "property": "optical response and colour of a metal", "method": {"name": "r²SCAN", "program": "dft", "known_error": "In our tests on 21 metals, its reflectance near 633 nm missed the measured one by 4 percentage points in the median, but by 19 to 28 in copper, TiN and AuAl₂, and in an earlier test by 38 in VN."}, "notes": ["The spectrum is that of independent particles, without local fields or spin–orbit coupling. The free electrons' damping isn't calculated, but taken as 0.1 eV. The transitions between bands are smeared by 0.1 eV, and their lifetimes, which would smooth peaks and dips, are left out.", "A reflectance is a flat surface's at normal incidence, and the colour is that of its mirror reflection in daylight. They and ε are means over polarisations. The film is free-standing and has that mean ε, and the sunlight is AM1.5G. The sphere is far smaller than the wavelength, and a value for a range is a mean over photon energy. The dip is the lowest clear local minimum from 390 to 750 nm, and its place is only rough.", "These are the figures of the magnetic order that is given, and can change much with that order. The plasma energy and colour can be far off if the moments are false.", "The lowest plasmon is taken as the first energy at which ε₁ rises through zero with an ε₂ under 2, or under 5 if that zero is sharp. The strongest peak of energy loss can lie far higher.", "The remaining notes are on the crystal's structure and ground state.", "Without a U, r²SCAN can turn an insulating oxide or halide with moments into a metal.", "r²SCAN can give a metal moments that are too large, or that the real one lacks, and can choose the wrong order."], "caution": "The crystal's structure or ground state is in some doubt; see the notes after the results.", "structure": {"cell": {"a": 3.267, "b": 3.808, "c": 12.477}, "sites": [["Ca", "4i", 0, 0, 0.3481], ["Rh", "2a", 0, 0, 0], ["O", "2d", 0.5, 0, 0.5], ["O", "4i", 0, 0, 0.1658]], "relaxed_in": "r²SCAN", "starting_structure": "a calculated one from the Alexandria database"}, "values": {"unscreened_plasma_energy_of_free_electrons_eV": 3.05, "least_unscreened_plasma_energy_over_polarisations_eV": 0.11, "polarisation_of_plasmon_and_onset": "along b", "lowest_plasmon_eV": 1.98, "interband_onset_eV": 0.46, "width_of_clear_window_above_plasmon_eV": 0.16, "reflectance_percent": {"450 nm": 16, "550 nm": 15, "633 nm": 16, "650 nm": 21}, "permittivity_at_633_nm": {"ε1": 2.8, "ε2": 0.53}, "dip_in_reflectance": {"wavelength_nm": 600, "reflectance_percent": 11}, "interband_ε2": {"0.5 eV": 1.6, "0.75 eV": 6.5, "1 eV": 4.5, "1.25 eV": 1.7, "1.5 eV": 0.87, "2 eV": 0.41, "3 eV": 1.7, "5 eV": 2.8}, "colour_CIELAB": {"L*": 44, "a*": 0, "b*": -4, "C*": 4}, "sunlight_absorbed_by_an_opaque_piece_percent": 66, "daylight_through_a_10_nm_film_percent": 86, "width_of_hyperbolic_range_eV": 1.58, "absorption_of_a_small_sphere_in_water_um2_per_um3": {"400 to 700 nm": 9.7, "700 to 1350 nm": 22}, "mean_interband_ε2_from_800_to_2500_nm": 3.5}, "ground_state": {"method": "r²SCAN", "program": "dft", "energy_above_hull_meV_per_atom": 89, "magnetic_order": "ferromagnetic", "kind_of_order_is_decided_in_this_method": false}, "notes_on_the_results": {"notes": ["The free electrons' plasma energy is 3.05 eV (2.9 along a, 4.4 along b and 0.1 along c). The plasmon is given for light polarised along b, where the crystal conducts best. With the transitions between bands, the lowest plasmon lies at 1.98 eV, where that polarisation's ε₁ rises through zero and ε₂, with the free electrons' part, is 0.75. By axis, the lowest plasmons are: 1.62 eV along a, 1.98 eV along b and none under 8 eV along c.", "Up to 8 eV, the mean ε₂ of the transitions between bands has local peaks of 6.8 at 0.8 eV and 6.6 at 6.6 eV. For light polarised along b, the ε₂ of the transitions between bands first reaches 1 at 0.46 eV. It stays under 1 from the plasmon up to 2.14 eV, which is a clear window of 0.16 eV.", "At 633 nm, by axis, ε is 2.5 + 0.81i along a, −0.17 + 0.75i along b and 5.9 + 0.03i along c. Depending on the polarisation, it reflects 6% along a, 23% along b and 17% along c, a contrast of 17 points.", "Between 0.5 and 5 eV, a small sphere of it in water absorbs with its most prominent peak at 1.63 eV, where its cross-section for each volume is 57 μm² per μm³ and ε is −3.4 + 1.1i for the polarisation that absorbs most. The sphere's plasmon needs ε₁ near −3.5 and a small ε₂.", "From 0.3 eV, the lowest energy that is looked at, to 1.88 eV the crystal is hyperbolic: ε₁ is negative for one polarisation and positive for another, and in both larger in size than ε₂. The loss matters least at 0.48 eV, where ε is −20 + 9.1i along a, −71 + 18i along b and 6.0 + 0.32i along c. Its upper end is set by the negative ε₁, and just beyond it ε is −0.75 + 0.76i along b.", "The remaining notes are on the crystal's structure and ground state.", "The magnetic order is undecided, since the lowest states are too close to rank with confidence.", "The ground state leaves out spin–orbit coupling, which is strong on Rh, and can change or remove the moments, and with them the order and any gap."]}, "run_times": {"this_property": ["r²SCAN single point with independent-particle optics (6 atoms, 1,200 k-points, 300-point k-mesh for the optics, 69 bands, k·p interpolation between the k-points, spin-polarised): 70 s on 4 vCPUs (AMD EPYC)."]}}